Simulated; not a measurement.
{"formula": "K3V(O2)4", "space_group": "I-42m", "property": "electric field gradients and quadrupole couplings", "method": {"name": "r²SCAN", "program": "dft", "known_error": "In our tests on 74 crystals, 83 quadrupole couplings of various elements lay typically 10% from the measured ones, and within 25% four times in five, though small ones can be far off."}, "notes": ["The gradients are for atoms at rest. Vzz is the tensor's principal value of largest size. A coupling is the size of eQVzz/h, for the isotope's tabulated quadrupole moment Q (Stone, IAEA, INDC(NDS)-0833, 2021). A site's number counts its element's sites in the structure's order.", "The remaining notes are on the crystal's structure and ground state.", "The gap in r²SCAN is typically 20 to 30% too narrow, by our tests."], "values": {"sites": {"K1": {"Vzz_1e21_V_per_m2": 0.61, "asymmetry": 0.0, "isotope": "39K", "quadrupole_coupling_size_MHz": 0.884, "highest_NQR_line_MHz": 0.442}, "K2": {"Vzz_1e21_V_per_m2": 3.5, "asymmetry": 0.0, "isotope": "39K", "quadrupole_coupling_size_MHz": 5.11, "highest_NQR_line_MHz": 2.55}, "V": {"Vzz_1e21_V_per_m2": -9.93, "asymmetry": 0.0, "Vzz_axis": "along c", "isotope": "51V", "quadrupole_coupling_size_MHz": 12.5, "highest_NQR_line_MHz": 2.68}, "O1": {"Vzz_1e21_V_per_m2": 26.6, "asymmetry": 0.64, "isotope": "17O", "quadrupole_coupling_size_MHz": 16.5, "highest_NQR_line_MHz": 4.63}, "O2": {"Vzz_1e21_V_per_m2": 27.7, "asymmetry": 0.47, "isotope": "17O", "quadrupole_coupling_size_MHz": 17.1, "highest_NQR_line_MHz": 4.94}}}, "structure": {"cell": {"a": 6.703, "c": 7.592}, "sites": [["K", "2a", 0, 0, 0], ["K", "4d", 0, 0.5, 0.25], ["V", "2b", 0, 0, 0.5], ["O", "8i", 0.135, 0.135, 0.3162], ["O", "8i", 0.2043, 0.2043, 0.4866]], "relaxed_in": "r²SCAN", "starting_structure": "a calculated one from the Materials Cloud three-dimensional crystals database, as copied in the data set Massive Atomic Diversity"}, "ground_state": {"method": "r²SCAN", "program": "dft", "energy_above_hull_meV_per_atom": 159, "magnetic_order": "none"}, "notes_on_the_results": {"notes": ["By Löwdin's projections, V's d orbitals hold 3.22 electrons, and dxy + dx²−y² − (dxz + dyz)/2 − dz² is −0.47, with z along the axis of Vzz. These counts move charge from anions to cations, so they compare only between sites with like neighbours, and to about 0.03 electron. A positive imbalance makes Vzz more positive, but uneven p orbitals, which aren't counted, often outweigh it."]}, "run_times": {"this_property": ["r²SCAN single point with electric field gradients (12 atoms, 6×6×6 k-mesh): 11 s on 4 vCPUs (AMD EPYC).", "r²SCAN single point (12 atoms, 6×6×6 k-mesh): 13 s on 4 vCPUs (AMD EPYC).", "Together these used 96 vCPU-seconds."]}}